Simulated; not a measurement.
{"formula": "Y2Cu7Zn3", "space_group": "P2/m", "property": "orbital make-up of the electronic states", "method": {"name": "r²SCAN, with Löwdin's projections of the states", "program": "our DFT code", "known_error": "In our tests on 61 crystals, our DFT code and VASP agreed within 0.05 eV on a centre and 1 point on a share nine times in ten, but another choice of orbitals often changes a share by 10 to 60% of itself, and typically moves a centre by 0.1 eV, or by 0.3 for an early metal's d and 0.7 for a metal's p."}, "notes": ["Our DFT code projects the states on free atoms' orbitals, made orthogonal by Löwdin's method, and our own script averages over energy, so counts and shares are approximate.", "A shell's centre is the mean energy of the middle 80% of its filled states, over all its element's atoms, and its marks are the means around their 10% and 90% points. Its count includes its share of the bonds, so a formally empty shell has one too.", "In our tests against measurement (in arXiv:1505.05245 and arXiv:2007.11150), r²SCAN put the d states of Zn and Cd 1.6 to 3.2 eV too high.", "Energies are from the Fermi level, and states are counted down to −12 eV, or −17 for Y 4d and Zn 3d. A shell may have gaps between its marks, so its centre is a mean and needn't be a level. Weight in a distant band can pull a mark far out, and the centre too.", "Densities of states are of both spins, and are converged to about 5%, except beside narrow peaks and in dips. Those at the Fermi level are averaged over about 0.1 eV, so beside a steep edge they take in its tail.", "The d shell of Y is wide enough to take in part of the neighbours' states, so its weight in the filled states and at the Fermi level can be too high."], "caution": "Some of these results are doubtful; see the notes after them.", "structure": {"cell": {"a": 5.039, "b": 4.109, "c": 8.75, "beta": 90.27}, "sites": [["Y", "2m", 0.2494, 0, 0.248], ["Cu", "1b", 0, 0.5, 0], ["Cu", "1e", 0.5, 0.5, 0], ["Cu", "1f", 0, 0.5, 0.5], ["Cu", "2m", 0.2455, 0, 0.5813], ["Cu", "2m", 0.2513, 0, 0.9196], ["Zn", "1h", 0.5, 0.5, 0.5], ["Zn", "2n", 0.2445, 0.5, 0.7526]], "relaxed_in": "r²SCAN", "starting_structure": "a guess, made by putting other elements into another crystal's structure, and relaxing or resizing it with learned potentials"}, "values": {"filled_shells": {"Y 4d": {"electrons_per_atom": 2.4, "centre_eV": -2.41, "lower_mark_eV": -6.0, "upper_mark_eV": -0.2}, "Cu 3d": {"electrons_per_atom": 9.8, "centre_eV": -3.22, "lower_mark_eV": -4.3, "upper_mark_eV": -2.3}, "Zn 3d": {"electrons_per_atom": 10.0, "centre_eV": -7.48, "lower_mark_eV": -7.9, "upper_mark_eV": -7.0}}, "states_at_the_fermi_level_per_eV_per_atom": 0.52, "mean_states_per_eV_per_atom_in_ranges_from_the_fermi_level": {"−1.5 to 0 eV": 0.43, "−0.3 to 0 eV": 0.52, "0 to 0.3 eV": 0.52, "0 to 1.5 eV": 0.4}, "shares_at_the_fermi_level_percent": {"Y 4d": 41, "Cu 3d": 14, "Zn 3d": 1, "the rest": 45}, "states_at_the_fermi_level_per_eV_per_atom_of_its_element": {"Y 4d": 1.28, "Cu 3d": 0.12, "Zn 3d": 0.013}}, "ground_state": {"method": "r²SCAN", "program": "our DFT code", "energy_above_hull_meV_per_atom": 1, "magnetic_order": "none"}, "notes_on_the_results": {"notes": ["Within 1.5 eV of the Fermi level the density of states, per eV and atom and averaged over about 0.1 eV, is highest (0.53) at +0.05 eV. Within 1.5 eV of the Fermi level it is lowest (0.31) at +1.00 eV.", "The rest of the states lies in shells that aren't named, such as most elements' outer s, or in no orbital, as between the atoms. At the Fermi level it is so large that the named shells are a poor description. Most metals' empty p shells aren't projected on, so their neighbours' counts and shares take in part of that weight."]}, "run_times": {"this_property": ["Our DFT code, r²SCAN single point with density of states (12 atoms, 252 k-points, 1,664-point k-mesh for the density of states): 64 s on 16 vCPUs (AMD EPYC)."]}}